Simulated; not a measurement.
{"material": "amorphous Hf₀.₈B₀.₂O₁.₃₈N₀.₃₅ on GaN", "family": "amorphous insulators on GaN and silicon carbide", "design": {"channel": "GaN", "host": "Hf", "guest": "B", "share": 0.2, "nitrogen": 0.2}, "what": "one periodic stack of amorphous Hf₀.₈B₀.₂O₁.₃₈N₀.₃₅ and GaN(0001), with two interfaces", "formula": "Ga120Hf33B8H18N136O63", "method": "Quenched from the melt with the learned potential PET-MAD, and partly relaxed in r²SCAN with the channel's inner planes held. The barriers use this stack's line-up, HSE06 edges for the channel, and dielectric-dependent PBE0 edges for the vibrating glass. The channel is two mirrored halves, whose backs are capped with hydrogen and face each other across a gap.", "check_against_measurements": {"summary": "Barriers for holes were compared with 18 photoemission values from three groups, mostly of simple oxides on GaN. A change of insulator within one group's values was 0.63 eV off, against 1.03 eV for predicting no change, but among the metal oxides alone it was hardly better than predicting no change. Barriers for electrons failed the same check (1.6 eV off, no better than no change), and oxynitrides, the interface's own dipole and the other properties are unchecked.", "properties": {"barrier for holes": {"bar": "missed, with an error in a change of 0.63 eV, where 0.5 was allowed and predicting no change gives 1.03", "least_change_taken_as_resolved": "0.65 eV"}}, "failed": {"barrier for electrons": "an error in a change of 1.63 eV, against a bar of 0.50 and 1.60 for predicting no change"}}, "known_limit": "Against 12 measured cases on GaN and SiC, ten of this method's conduction edges were within about 0.8 eV, as often high as low. MgO's was about 3 eV too low, and that of an oxide of Al and Ti 1.5 eV too high. So a change in the barrier for electrons between insulators was no better than predicting none.", "caveats": ["By our own rule, a cell is partly crystallised if its cations' strongest Bragg peak is over half a perfect crystal's. Glassy ones have 0.15 to 0.4 of it, and some lie between.", "The hybrid's gaps of these glasses can miss those of real films by about 2 eV either way. Silica's is 9.9 eV against a measured 8.9 (Afanas'ev and Stesmans, 2000), and MgO's barriers on GaN are 2.3 eV for holes and 0.1 for electrons, against a measured 1.2 and 2.8 (Supardan and colleagues, 2019)."], "against_photoemission": "This very pair wasn't compared. In the check's HfO₂ on GaN, the barrier for holes is 0.31 eV above the median of 2 series of measurements (whose values span 1.3 eV). Nitrogen moves the valence edge, and this design may miss by another amount.", "quench_ps": 13.8, "partly_crystallised": false, "strongest_bragg_peak_of_the_cations": 0.214, "barriers_ev": {"electrons": 1.076, "holes": 0.753}, "r2scan_gap_at_one_k_point_ev": 2.21, "largest_force_left_ev_angstrom": 0.151, "structure_from_learned_potential": {"lattice_angstrom": [[9.567, 5.524, 0.0], [-9.567, 5.524, 0.0], [0.0, 0.0, 46.207]], "sites_fractional": [["Ga", 0.0098, 0.502, 0.6041], ["Ga", 0.1717, 0.8335, 0.6125], ["Ga", 0.0075, 0.0039, 0.6071], ["Ga", 0.1757, 0.3354, 0.6065], ["Ga", 0.3405, 0.665, 0.6051], ["Ga", 0.3419, 0.1693, 0.6079], ["Ga", 0.5089, 0.5017, 0.6083], ["Ga", 0.6747, 0.8358, 0.6065], ["Ga", 0.5065, 0.0008, 0.6071], ["Ga", 0.6759, 0.3383, 0.6061], ["Ga", 0.8397, 0.6717, 0.6052], ["Ga", 0.8422, 0.171, 0.6065], ["N", 0.1751, 0.6724, 0.5936], ["N", 0.3364, 0.9993, 0.5949], ["N", 0.1749, 0.1689, 0.5936], ["N", 0.3415, 0.4994, 0.5928], ["N", 0.5076, 0.8341, 0.5929], ["N", 0.5066, 0.335, 0.5933], ["N", 0.6714, 0.6681, 0.5927], ["N", 0.8404, 0.0032, 0.593], ["N", 0.6735, 0.169, 0.5939], ["N", 0.8423, 0.5048, 0.5924], ["N", 0.0104, 0.8379, 0.5945], ["N", 0.0089, 0.3344, 0.5923], ["Ga", 0.1681, 0.6689, 0.5511], ["Ga", 0.3327, 0.9992, 0.5521], ["Ga", 0.1679, 0.167, 0.5512], ["Ga", 0.3345, 0.4996, 0.5508], ["Ga", 0.5013, 0.8336, 0.5508], ["Ga", 0.5002, 0.3335, 0.5512], ["Ga", 0.6665, 0.6665, 0.5508], ["Ga", 0.8343, 0.0003, 0.5509], ["Ga", 0.6673, 0.1668, 0.5511], ["Ga", 0.834, 0.5005, 0.5504], ["Ga", 0.0027, 0.8345, 0.5516], ["Ga", 0.0012, 0.333, 0.5503], ["N", 0.0, 0.5, 0.5372], ["N", 0.1667, 0.8333, 0.5372], ["N", 0.0, 0.0, 0.5372], ["N", 0.1667, 0.3333, 0.5372], ["N", 0.3333, 0.6667, 0.5372], ["N", 0.3333, 0.1667, 0.5372], ["N", 0.5, 0.5, 0.5372], ["N", 0.6667, 0.8333, 0.5372], ["N", 0.5, 0.0, 0.5372], ["N", 0.6667, 0.3333, 0.5372], ["N", 0.8333, 0.6667, 0.5372], ["N", 0.8333, 0.1667, 0.5372], ["Ga", 0.0, 0.5, 0.4948], ["Ga", 0.1667, 0.8333, 0.4948], ["Ga", 0.0, 0.0, 0.4948], ["Ga", 0.1667, 0.3333, 0.4948], ["Ga", 0.3333, 0.6667, 0.4948], ["Ga", 0.3333, 0.1667, 0.4948], ["Ga", 0.5, 0.5, 0.4948], ["Ga", 0.6667, 0.8333, 0.4948], ["Ga", 0.5, 0.0, 0.4948], ["Ga", 0.6667, 0.3333, 0.4948], ["Ga", 0.8333, 0.6667, 0.4948], ["Ga", 0.8333, 0.1667, 0.4948], ["N", 0.1667, 0.6667, 0.4809], ["N", 0.3333, 1.0, 0.4809], ["N", 0.1667, 0.1667, 0.4809], ["N", 0.3333, 0.5, 0.4809], ["N", 0.5, 0.8333, 0.4809], ["N", 0.5, 0.3333, 0.4809], ["N", 0.6667, 0.6667, 0.4809], ["N", 0.8333, 1.0, 0.4809], ["N", 0.6667, 0.1667, 0.4809], ["N", 0.8333, 0.5, 0.4809], ["N", 0.0, 0.8333, 0.4809], ["N", 1.0, 0.3333, 0.4809], ["Ga", 0.1667, 0.6667, 0.4386], ["Ga", 0.3333, 1.0, 0.4386], ["Ga", 0.1667, 0.1667, 0.4386], ["Ga", 0.3333, 0.5, 0.4386], ["Ga", 0.5, 0.8333, 0.4386], ["Ga", 0.5, 0.3333, 0.4386], ["Ga", 0.6667, 0.6667, 0.4386], ["Ga", 0.8333, 1.0, 0.4386], ["Ga", 0.6667, 0.1667, 0.4386], ["Ga", 0.8333, 0.5, 0.4386], ["Ga", 0.0, 0.8333, 0.4386], ["Ga", 1.0, 0.3333, 0.4386], ["N", 0.0, 0.5, 0.4247], ["N", 0.1667, 0.8333, 0.4247], ["N", 0.0, 0.0, 0.4247], ["N", 0.1667, 0.3333, 0.4247], ["N", 0.3333, 0.6667, 0.4247], ["N", 0.3333, 0.1667, 0.4247], ["N", 0.5, 0.5, 0.4247], ["N", 0.6667, 0.8333, 0.4247], ["N", 0.5, 0.0, 0.4247], ["N", 0.6667, 0.3333, 0.4247], ["N", 0.8333, 0.6667, 0.4247], ["N", 0.8333, 0.1667, 0.4247], ["Ga", 0.0, 0.5, 0.3824], ["Ga", 0.1667, 0.8333, 0.3824], ["Ga", 0.0, 0.0, 0.3824], ["Ga", 0.1667, 0.3333, 0.3824], ["Ga", 0.3333, 0.6667, 0.3824], ["Ga", 0.3333, 0.1667, 0.3824], ["Ga", 0.5, 0.5, 0.3824], ["Ga", 0.6667, 0.8333, 0.3824], ["Ga", 0.5, 0.0, 0.3824], ["Ga", 0.6667, 0.3333, 0.3824], ["Ga", 0.8333, 0.6667, 0.3824], ["Ga", 0.8333, 0.1667, 0.3824], ["N", 0.1667, 0.6667, 0.3685], ["N", 0.3333, 1.0, 0.3685], ["N", 0.1667, 0.1667, 0.3685], ["N", 0.3333, 0.5, 0.3685], ["N", 0.5, 0.8333, 0.3685], ["N", 0.5, 0.3333, 0.3685], ["N", 0.6667, 0.6667, 0.3685], ["N", 0.8333, 1.0, 0.3685], ["N", 0.6667, 0.1667, 0.3685], ["N", 0.8333, 0.5, 0.3685], ["N", 0.0, 0.8333, 0.3685], ["N", 1.0, 0.3333, 0.3685], ["H", 0.3333, 1.0, 0.3465], ["H", 0.1667, 0.1667, 0.3465], ["H", 0.3333, 0.5, 0.3465], ["H", 0.5, 0.8333, 0.3465], ["H", 0.6667, 0.6667, 0.3465], ["H", 0.6667, 0.1667, 0.3465], ["H", 0.8333, 0.5, 0.3465], ["H", 0.0, 0.8333, 0.3465], ["H", 1.0, 0.3333, 0.3465], ["Ga", 0.993, 0.4936, 0.0001], ["Ga", 0.1643, 0.8286, 0.0009], ["Ga", 0.997, 0.9925, 0.9993], ["Ga", 0.1637, 0.3301, 0.0016], ["Ga", 0.3248, 0.662, 0.0002], ["Ga", 0.3317, 0.1656, 0.9988], ["Ga", 0.4945, 0.4923, 0.9978], ["Ga", 0.6523, 0.82, 0.0014], ["Ga", 0.4959, 0.992, 0.0031], ["Ga", 0.6635, 0.3258, 0.0002], ["Ga", 0.8245, 0.6612, 0.9975], ["Ga", 0.8326, 0.1603, 0.9989], ["N", 0.1587, 0.6606, 0.0145], ["N", 0.3282, 0.9979, 0.0142], ["N", 0.1628, 0.1613, 0.0136], ["N", 0.3312, 0.4973, 0.0136], ["N", 0.4899, 0.8243, 0.0157], ["N", 0.4989, 0.3295, 0.0137], ["N", 0.6595, 0.6565, 0.0142], ["N", 0.827, 0.9897, 0.0125], ["N", 0.6669, 0.1612, 0.0142], ["N", 0.8271, 0.4962, 0.0129], ["N", 0.9942, 0.8261, 0.0129], ["N", 0.997, 0.3299, 0.0142], ["Ga", 0.1659, 0.6658, 0.0564], ["Ga", 0.3323, 0.0003, 0.0563], ["Ga", 0.1666, 0.1657, 0.056], ["Ga", 0.3342, 0.5003, 0.0559], ["Ga", 0.4987, 0.8317, 0.0571], ["Ga", 0.5001, 0.3334, 0.0558], ["Ga", 0.6658, 0.6644, 0.0559], ["Ga", 0.8326, 0.9988, 0.0555], ["Ga", 0.6675, 0.1666, 0.0563], ["Ga", 0.8324, 0.5001, 0.0556], ["Ga", 0.9986, 0.832, 0.0556], ["Ga", 0.9996, 0.3332, 0.0562], ["N", 0.0, 0.5, 0.0701], ["N", 0.1667, 0.8333, 0.0701], ["N", 0.0, 0.0, 0.0701], ["N", 0.1667, 0.3333, 0.0701], ["N", 0.3333, 0.6667, 0.0701], ["N", 0.3333, 0.1667, 0.0701], ["N", 0.5, 0.5, 0.0701], ["N", 0.6667, 0.8333, 0.0701], ["N", 0.5, 0.0, 0.0701], ["N", 0.6667, 0.3333, 0.0701], ["N", 0.8333, 0.6667, 0.0701], ["N", 0.8333, 0.1667, 0.0701], ["Ga", 0.0, 0.5, 0.1124], ["Ga", 0.1667, 0.8333, 0.1124], ["Ga", 0.0, 0.0, 0.1124], ["Ga", 0.1667, 0.3333, 0.1124], ["Ga", 0.3333, 0.6667, 0.1124], ["Ga", 0.3333, 0.1667, 0.1124], ["Ga", 0.5, 0.5, 0.1124], ["Ga", 0.6667, 0.8333, 0.1124], ["Ga", 0.5, 0.0, 0.1124], ["Ga", 0.6667, 0.3333, 0.1124], ["Ga", 0.8333, 0.6667, 0.1124], ["Ga", 0.8333, 0.1667, 0.1124], ["N", 0.1667, 0.6667, 0.1263], ["N", 0.3333, 1.0, 0.1263], ["N", 0.1667, 0.1667, 0.1263], ["N", 0.3333, 0.5, 0.1263], ["N", 0.5, 0.8333, 0.1263], ["N", 0.5, 0.3333, 0.1263], ["N", 0.6667, 0.6667, 0.1263], ["N", 0.8333, 1.0, 0.1263], ["N", 0.6667, 0.1667, 0.1263], ["N", 0.8333, 0.5, 0.1263], ["N", 0.0, 0.8333, 0.1263], ["N", 1.0, 0.3333, 0.1263], ["Ga", 0.1667, 0.6667, 0.1686], ["Ga", 0.3333, 1.0, 0.1686], ["Ga", 0.1667, 0.1667, 0.1686], ["Ga", 0.3333, 0.5, 0.1686], ["Ga", 0.5, 0.8333, 0.1686], ["Ga", 0.5, 0.3333, 0.1686], ["Ga", 0.6667, 0.6667, 0.1686], ["Ga", 0.8333, 1.0, 0.1686], ["Ga", 0.6667, 0.1667, 0.1686], ["Ga", 0.8333, 0.5, 0.1686], ["Ga", 0.0, 0.8333, 0.1686], ["Ga", 1.0, 0.3333, 0.1686], ["N", 0.0, 0.5, 0.1825], ["N", 0.1667, 0.8333, 0.1825], ["N", 0.0, 0.0, 0.1825], ["N", 0.1667, 0.3333, 0.1825], ["N", 0.3333, 0.6667, 0.1825], ["N", 0.3333, 0.1667, 0.1825], ["N", 0.5, 0.5, 0.1825], ["N", 0.6667, 0.8333, 0.1825], ["N", 0.5, 0.0, 0.1825], ["N", 0.6667, 0.3333, 0.1825], ["N", 0.8333, 0.6667, 0.1825], ["N", 0.8333, 0.1667, 0.1825], ["Ga", 0.0, 0.5, 0.2248], ["Ga", 0.1667, 0.8333, 0.2248], ["Ga", 0.0, 0.0, 0.2248], ["Ga", 0.1667, 0.3333, 0.2248], ["Ga", 0.3333, 0.6667, 0.2248], ["Ga", 0.3333, 0.1667, 0.2248], ["Ga", 0.5, 0.5, 0.2248], ["Ga", 0.6667, 0.8333, 0.2248], ["Ga", 0.5, 0.0, 0.2248], ["Ga", 0.6667, 0.3333, 0.2248], ["Ga", 0.8333, 0.6667, 0.2248], ["Ga", 0.8333, 0.1667, 0.2248], ["N", 0.1667, 0.6667, 0.2387], ["N", 0.3333, 1.0, 0.2387], ["N", 0.1667, 0.1667, 0.2387], ["N", 0.3333, 0.5, 0.2387], ["N", 0.5, 0.8333, 0.2387], ["N", 0.5, 0.3333, 0.2387], ["N", 0.6667, 0.6667, 0.2387], ["N", 0.8333, 1.0, 0.2387], ["N", 0.6667, 0.1667, 0.2387], ["N", 0.8333, 0.5, 0.2387], ["N", 0.0, 0.8333, 0.2387], ["N", 1.0, 0.3333, 0.2387], ["H", 0.3333, 1.0, 0.2608], ["H", 0.1667, 0.1667, 0.2608], ["H", 0.3333, 0.5, 0.2608], ["H", 0.5, 0.8333, 0.2608], ["H", 0.6667, 0.6667, 0.2608], ["H", 0.6667, 0.1667, 0.2608], ["H", 0.8333, 0.5, 0.2608], ["H", 0.0, 0.8333, 0.2608], ["H", 1.0, 0.3333, 0.2608], ["O", 0.5596, 0.1947, 0.6963], ["Hf", 0.3588, 0.4968, 0.6739], ["Hf", 0.7209, 0.993, 0.8894], ["Hf", 0.3683, 0.6442, 0.872], ["Hf", 0.8111, 0.867, 0.7427], ["O", 0.0019, 0.479, 0.6441], ["O", 0.1415, 0.2252, 0.7979], ["O", 0.3329, 0.9961, 0.9104], ["O", 0.8978, 0.1765, 0.9034], ["O", 0.3685, 0.7804, 0.7101], ["O", 0.1438, 0.9468, 0.6915], ["Hf", 0.6806, 0.6743, 0.6733], ["O", 0.958, 0.4491, 0.907], ["O", 0.5777, 0.7539, 0.9651], ["Hf", 0.4465, 0.7012, 0.7854], ["B", 0.2538, 0.0264, 0.8404], ["Hf", 0.2749, 0.2653, 0.8829], ["O", 0.3908, 0.1577, 0.7916], ["O", 0.5519, 0.8932, 0.8109], ["Hf", 0.7068, 0.0518, 0.7823], ["O", 0.4014, 0.5036, 0.7901], ["O", 0.14, 0.5253, 0.8543], ["O", 0.2479, 0.2207, 0.7438], ["N", 0.1305, 0.9928, 0.824], ["N", 0.5048, 0.8652, 0.8665], ["Hf", 0.8428, 0.0126, 0.672], ["O", 0.8406, 0.6723, 0.6455], ["O", 0.0536, 0.7659, 0.9108], ["O", 0.0725, 0.4397, 0.8073], ["O", 0.8083, 0.6987, 0.7532], ["N", 0.6255, 0.133, 0.9065], ["Hf", 0.1936, 0.0831, 0.7803], ["N", 0.5154, 0.6754, 0.6954], ["Hf", 0.4689, 0.0409, 0.8762], ["N", 0.3548, 0.1842, 0.9576], ["N", 0.0251, 0.684, 0.6989], ["O", 0.2837, 0.7321, 0.7753], ["O", 0.734, 0.8605, 0.9139], ["O", 0.347, 0.6541, 0.6455], ["O", 0.0531, 0.6361, 0.8212], ["Hf", 0.6482, 0.6821, 0.9369], ["O", 0.1612, 0.8174, 0.9605], ["Hf", 0.538, 0.3341, 0.6748], ["B", 0.7424, 0.2185, 0.8315], ["Hf", 0.0545, 0.2159, 0.7391], ["N", 0.3579, 0.326, 0.6978], ["O", 0.1246, 0.0945, 0.9052], ["N", 0.8694, 0.1765, 0.9588], ["O", 0.7621, 0.3825, 0.7486], ["Hf", 0.3126, 0.5095, 0.9364], ["O", 0.7952, 0.6704, 0.9583], ["O", 0.5769, 0.0967, 0.7532], ["Hf", 0.8181, 0.2945, 0.9354], ["Hf", 0.9239, 0.3772, 0.7728], ["O", 0.7143, 0.8445, 0.6463], ["O", 0.4938, 0.3318, 0.742], ["O", 0.0217, 0.0286, 0.6473], ["Hf", 0.5698, 0.252, 0.7716], ["O", 0.4868, 0.9736, 0.9639], ["O", 0.1534, 0.8906, 0.7708], ["O", 0.9981, 0.0189, 0.7539], ["O", 0.3344, 0.137, 0.8593], ["Hf", 0.1026, 0.6406, 0.9329], ["Hf", 0.1818, 0.1288, 0.6757], ["B", 0.4404, 0.7038, 0.716], ["Hf", 0.7132, 0.1911, 0.7163], ["O", 0.1117, 0.4164, 0.7503], ["N", 0.1793, 0.8077, 0.6542], ["O", 0.8739, 0.1786, 0.6465], ["O", 0.1877, 0.3465, 0.6478], ["O", 0.4714, 0.6129, 0.9058], ["N", 0.5201, 0.5081, 0.6494], ["Hf", 0.9916, 0.0693, 0.8314], ["Hf", 0.1443, 0.9462, 0.9301], ["O", 0.8573, 0.2958, 0.8487], ["O", 0.7129, 0.033, 0.6981], ["O", 0.8551, 0.0375, 0.8014], ["O", 0.3883, 0.6311, 0.7416], ["O", 0.1742, 0.3576, 0.9065], ["O", 0.3526, 0.6451, 0.8256], ["Hf", 0.4895, 0.114, 0.941], ["O", 0.6397, 0.8525, 0.7622], ["O", 0.3574, 0.4488, 0.8573], ["N", 0.7396, 0.2532, 0.8008], ["N", 0.7171, 0.5216, 0.6948], ["B", 0.0853, 0.537, 0.828], ["N", 0.6299, 0.0917, 0.8442], ["Hf", 0.197, 0.8112, 0.8031], ["O", 0.0271, 0.0053, 0.9581], ["B", 0.3727, 0.3003, 0.7284], ["O", 0.5031, 0.9738, 0.646], ["O", 0.1715, 0.3297, 0.9606], ["O", 0.9637, 0.4847, 0.9597], ["B", 0.4132, 0.3215, 0.9443], ["O", 0.2466, 0.6318, 0.9058], ["Hf", 0.8758, 0.5341, 0.6665], ["Hf", 0.1868, 0.6124, 0.7339], ["O", 0.2628, 0.624, 0.9609], ["O", 0.662, 0.2918, 0.9591], ["O", 0.8382, 0.9826, 0.8593], ["Hf", 0.0071, 0.3488, 0.8778], ["O", 0.1046, 0.2486, 0.8536], ["N", 0.8585, 0.187, 0.7515], ["O", 0.8752, 0.3653, 0.6952], ["O", 0.0115, 0.5781, 0.7555], ["B", 0.5625, 0.9433, 0.8389], ["Hf", 0.024, 0.3462, 0.6721], ["Hf", 0.0286, 0.169, 0.9372], ["O", 0.6944, 0.3671, 0.6457], ["B", 0.1117, 0.8142, 0.6818], ["O", 0.1869, 0.5044, 0.6956], ["Hf", 0.3615, 0.8175, 0.6664], ["Hf", 0.2524, 0.4188, 0.8189], ["N", 0.4667, 0.4636, 0.9558], ["Hf", 0.8587, 0.5839, 0.7299], ["O", 0.4159, 0.3174, 0.9134], ["O", 0.8205, 0.8494, 0.6999], ["O", 0.3509, 0.1864, 0.6486], ["O", 0.31, 0.9367, 0.8378], ["N", 0.0281, 0.177, 0.6959]]}, "structure_after_r2scan": {"lattice_angstrom": [[9.567, 5.524, 0.0], [-9.567, 5.524, 0.0], [0.0, 0.0, 46.207]], "sites_fractional": [["Ga", 0.0085, 0.5021, 0.6042], ["Ga", 0.1692, 0.834, 0.6121], ["Ga", 0.0058, 0.0044, 0.6073], ["Ga", 0.1741, 0.3351, 0.6068], ["Ga", 0.339, 0.6652, 0.6052], ["Ga", 0.3411, 0.1697, 0.6081], ["Ga", 0.5078, 0.5021, 0.6087], ["Ga", 0.6738, 0.836, 0.6065], ["Ga", 0.5041, 0.9998, 0.6074], ["Ga", 0.6744, 0.3383, 0.6066], ["Ga", 0.8383, 0.672, 0.6052], ["Ga", 0.8402, 0.1705, 0.6068], ["N", 0.1738, 0.6724, 0.5935], ["N", 0.3353, 0.9997, 0.5948], ["N", 0.1739, 0.1692, 0.5936], ["N", 0.34, 0.4994, 0.593], ["N", 0.5066, 0.8341, 0.593], ["N", 0.506, 0.3354, 0.5935], ["N", 0.6705, 0.6686, 0.5927], ["N", 0.8393, 0.0037, 0.593], ["N", 0.6716, 0.1687, 0.5942], ["N", 0.841, 0.5047, 0.5925], ["N", 0.0083, 0.8385, 0.5943], ["N", 0.0074, 0.3341, 0.5925], ["Ga", 0.168, 0.6689, 0.5512], ["Ga", 0.3327, 0.9994, 0.5521], ["Ga", 0.1679, 0.1671, 0.5513], ["Ga", 0.3344, 0.4996, 0.5509], ["Ga", 0.5012, 0.8337, 0.5509], ["Ga", 0.5003, 0.3336, 0.5513], ["Ga", 0.6663, 0.6665, 0.5508], ["Ga", 0.8342, 0.0004, 0.551], ["Ga", 0.667, 0.1667, 0.5514], ["Ga", 0.8338, 0.5005, 0.5505], ["Ga", 0.0024, 0.8346, 0.5516], ["Ga", 0.0011, 0.333, 0.5505], ["N", 0.0, 0.5, 0.5372], ["N", 0.1667, 0.8333, 0.5372], ["N", 0.0, 0.0, 0.5372], ["N", 0.1667, 0.3333, 0.5372], ["N", 0.3333, 0.6667, 0.5372], ["N", 0.3333, 0.1667, 0.5372], ["N", 0.5, 0.5, 0.5372], ["N", 0.6667, 0.8333, 0.5372], ["N", 0.5, 0.0, 0.5372], ["N", 0.6667, 0.3333, 0.5372], ["N", 0.8333, 0.6667, 0.5372], ["N", 0.8333, 0.1667, 0.5372], ["Ga", 0.0, 0.5, 0.4948], ["Ga", 0.1667, 0.8333, 0.4948], ["Ga", 0.0, 0.0, 0.4948], ["Ga", 0.1667, 0.3333, 0.4948], ["Ga", 0.3333, 0.6667, 0.4948], ["Ga", 0.3333, 0.1667, 0.4948], ["Ga", 0.5, 0.5, 0.4948], ["Ga", 0.6667, 0.8333, 0.4948], ["Ga", 0.5, 0.0, 0.4948], ["Ga", 0.6667, 0.3333, 0.4948], ["Ga", 0.8333, 0.6667, 0.4948], ["Ga", 0.8333, 0.1667, 0.4948], ["N", 0.1667, 0.6667, 0.4809], ["N", 0.3333, 1.0, 0.4809], ["N", 0.1667, 0.1667, 0.4809], ["N", 0.3333, 0.5, 0.4809], ["N", 0.5, 0.8333, 0.4809], ["N", 0.5, 0.3333, 0.4809], ["N", 0.6667, 0.6667, 0.4809], ["N", 0.8333, 1.0, 0.4809], ["N", 0.6667, 0.1667, 0.4809], ["N", 0.8333, 0.5, 0.4809], ["N", 0.0, 0.8333, 0.4809], ["N", 1.0, 0.3333, 0.4809], ["Ga", 0.1667, 0.6667, 0.4386], ["Ga", 0.3333, 1.0, 0.4386], ["Ga", 0.1667, 0.1667, 0.4386], ["Ga", 0.3333, 0.5, 0.4386], ["Ga", 0.5, 0.8333, 0.4386], ["Ga", 0.5, 0.3333, 0.4386], ["Ga", 0.6667, 0.6667, 0.4386], ["Ga", 0.8333, 1.0, 0.4386], ["Ga", 0.6667, 0.1667, 0.4386], ["Ga", 0.8333, 0.5, 0.4386], ["Ga", 0.0, 0.8333, 0.4386], ["Ga", 1.0, 0.3333, 0.4386], ["N", 0.0, 0.5, 0.4247], ["N", 0.1667, 0.8333, 0.4247], ["N", 0.0, 0.0, 0.4247], ["N", 0.1667, 0.3333, 0.4247], ["N", 0.3333, 0.6667, 0.4247], ["N", 0.3333, 0.1667, 0.4247], ["N", 0.5, 0.5, 0.4247], ["N", 0.6667, 0.8333, 0.4247], ["N", 0.5, 0.0, 0.4247], ["N", 0.6667, 0.3333, 0.4247], ["N", 0.8333, 0.6667, 0.4247], ["N", 0.8333, 0.1667, 0.4247], ["Ga", 0.0, 0.5, 0.3824], ["Ga", 0.1667, 0.8333, 0.3824], ["Ga", 0.0, 0.0, 0.3824], ["Ga", 0.1667, 0.3333, 0.3824], ["Ga", 0.3333, 0.6667, 0.3824], ["Ga", 0.3333, 0.1667, 0.3824], ["Ga", 0.5, 0.5, 0.3824], ["Ga", 0.6667, 0.8333, 0.3824], ["Ga", 0.5, 0.0, 0.3824], ["Ga", 0.6667, 0.3333, 0.3824], ["Ga", 0.8333, 0.6667, 0.3824], ["Ga", 0.8333, 0.1667, 0.3824], ["N", 0.1667, 0.6667, 0.3685], ["N", 0.3333, 1.0, 0.3685], ["N", 0.1667, 0.1667, 0.3685], ["N", 0.3333, 0.5, 0.3685], ["N", 0.5, 0.8333, 0.3685], ["N", 0.5, 0.3333, 0.3685], ["N", 0.6667, 0.6667, 0.3685], ["N", 0.8333, 1.0, 0.3685], ["N", 0.6667, 0.1667, 0.3685], ["N", 0.8333, 0.5, 0.3685], ["N", 0.0, 0.8333, 0.3685], ["N", 1.0, 0.3333, 0.3685], ["H", 0.3333, 1.0, 0.3465], ["H", 0.1667, 0.1667, 0.3465], ["H", 0.3333, 0.5, 0.3465], ["H", 0.5, 0.8333, 0.3465], ["H", 0.6667, 0.6667, 0.3465], ["H", 0.6667, 0.1667, 0.3465], ["H", 0.8333, 0.5, 0.3465], ["H", 0.0, 0.8333, 0.3465], ["H", 1.0, 0.3333, 0.3465], ["Ga", 0.992, 0.4974, 0.0002], ["Ga", 0.163, 0.8323, 0.0006], ["Ga", 0.9963, 0.9965, 0.9992], ["Ga", 0.1624, 0.3329, 0.0014], ["Ga", 0.3235, 0.6644, 1.0], ["Ga", 0.3312, 0.17, 0.9989], ["Ga", 0.4935, 0.4966, 0.9981], ["Ga", 0.6528, 0.8248, 0.0016], ["Ga", 0.4944, 0.9948, 0.003], ["Ga", 0.6621, 0.3292, 0.0005], ["Ga", 0.8224, 0.6649, 0.9973], ["Ga", 0.8313, 0.1643, 0.9989], ["N", 0.1583, 0.6645, 0.0142], ["N", 0.3272, 0.0013, 0.0141], ["N", 0.1618, 0.1646, 0.0136], ["N", 0.3293, 0.4999, 0.0137], ["N", 0.4887, 0.8272, 0.0156], ["N", 0.4982, 0.3335, 0.0138], ["N", 0.6586, 0.6606, 0.0143], ["N", 0.8271, 0.9939, 0.0126], ["N", 0.6652, 0.164, 0.0143], ["N", 0.8259, 0.4998, 0.013], ["N", 0.9929, 0.8294, 0.0127], ["N", 0.9963, 0.3335, 0.0142], ["Ga", 0.1658, 0.6664, 0.0562], ["Ga", 0.3321, 0.0006, 0.0562], ["Ga", 0.1664, 0.1662, 0.0559], ["Ga", 0.3338, 0.5005, 0.0559], ["Ga", 0.4983, 0.832, 0.057], ["Ga", 0.4999, 0.3339, 0.0558], ["Ga", 0.6657, 0.665, 0.0559], ["Ga", 0.8328, 0.9994, 0.0555], ["Ga", 0.6673, 0.1669, 0.0563], ["Ga", 0.8321, 0.5007, 0.0556], ["Ga", 0.9983, 0.8323, 0.0554], ["Ga", 0.9996, 0.3337, 0.0562], ["N", 0.0, 0.5, 0.0701], ["N", 0.1667, 0.8333, 0.0701], ["N", 0.0, 0.0, 0.0701], ["N", 0.1667, 0.3333, 0.0701], ["N", 0.3333, 0.6667, 0.0701], ["N", 0.3333, 0.1667, 0.0701], ["N", 0.5, 0.5, 0.0701], ["N", 0.6667, 0.8333, 0.0701], ["N", 0.5, 0.0, 0.0701], ["N", 0.6667, 0.3333, 0.0701], ["N", 0.8333, 0.6667, 0.0701], ["N", 0.8333, 0.1667, 0.0701], ["Ga", 0.0, 0.5, 0.1124], ["Ga", 0.1667, 0.8333, 0.1124], ["Ga", 0.0, 0.0, 0.1124], ["Ga", 0.1667, 0.3333, 0.1124], ["Ga", 0.3333, 0.6667, 0.1124], ["Ga", 0.3333, 0.1667, 0.1124], ["Ga", 0.5, 0.5, 0.1124], ["Ga", 0.6667, 0.8333, 0.1124], ["Ga", 0.5, 0.0, 0.1124], ["Ga", 0.6667, 0.3333, 0.1124], ["Ga", 0.8333, 0.6667, 0.1124], ["Ga", 0.8333, 0.1667, 0.1124], ["N", 0.1667, 0.6667, 0.1263], ["N", 0.3333, 1.0, 0.1263], ["N", 0.1667, 0.1667, 0.1263], ["N", 0.3333, 0.5, 0.1263], ["N", 0.5, 0.8333, 0.1263], ["N", 0.5, 0.3333, 0.1263], ["N", 0.6667, 0.6667, 0.1263], ["N", 0.8333, 1.0, 0.1263], ["N", 0.6667, 0.1667, 0.1263], ["N", 0.8333, 0.5, 0.1263], ["N", 0.0, 0.8333, 0.1263], ["N", 1.0, 0.3333, 0.1263], ["Ga", 0.1667, 0.6667, 0.1686], ["Ga", 0.3333, 1.0, 0.1686], ["Ga", 0.1667, 0.1667, 0.1686], ["Ga", 0.3333, 0.5, 0.1686], ["Ga", 0.5, 0.8333, 0.1686], ["Ga", 0.5, 0.3333, 0.1686], ["Ga", 0.6667, 0.6667, 0.1686], ["Ga", 0.8333, 1.0, 0.1686], ["Ga", 0.6667, 0.1667, 0.1686], ["Ga", 0.8333, 0.5, 0.1686], ["Ga", 0.0, 0.8333, 0.1686], ["Ga", 1.0, 0.3333, 0.1686], ["N", 0.0, 0.5, 0.1825], ["N", 0.1667, 0.8333, 0.1825], ["N", 0.0, 0.0, 0.1825], ["N", 0.1667, 0.3333, 0.1825], ["N", 0.3333, 0.6667, 0.1825], ["N", 0.3333, 0.1667, 0.1825], ["N", 0.5, 0.5, 0.1825], ["N", 0.6667, 0.8333, 0.1825], ["N", 0.5, 0.0, 0.1825], ["N", 0.6667, 0.3333, 0.1825], ["N", 0.8333, 0.6667, 0.1825], ["N", 0.8333, 0.1667, 0.1825], ["Ga", 0.0, 0.5, 0.2248], ["Ga", 0.1667, 0.8333, 0.2248], ["Ga", 0.0, 0.0, 0.2248], ["Ga", 0.1667, 0.3333, 0.2248], ["Ga", 0.3333, 0.6667, 0.2248], ["Ga", 0.3333, 0.1667, 0.2248], ["Ga", 0.5, 0.5, 0.2248], ["Ga", 0.6667, 0.8333, 0.2248], ["Ga", 0.5, 0.0, 0.2248], ["Ga", 0.6667, 0.3333, 0.2248], ["Ga", 0.8333, 0.6667, 0.2248], ["Ga", 0.8333, 0.1667, 0.2248], ["N", 0.1667, 0.6667, 0.2387], ["N", 0.3333, 1.0, 0.2387], ["N", 0.1667, 0.1667, 0.2387], ["N", 0.3333, 0.5, 0.2387], ["N", 0.5, 0.8333, 0.2387], ["N", 0.5, 0.3333, 0.2387], ["N", 0.6667, 0.6667, 0.2387], ["N", 0.8333, 1.0, 0.2387], ["N", 0.6667, 0.1667, 0.2387], ["N", 0.8333, 0.5, 0.2387], ["N", 0.0, 0.8333, 0.2387], ["N", 1.0, 0.3333, 0.2387], ["H", 0.3333, 1.0, 0.2608], ["H", 0.1667, 0.1667, 0.2608], ["H", 0.3333, 0.5, 0.2608], ["H", 0.5, 0.8333, 0.2608], ["H", 0.6667, 0.6667, 0.2608], ["H", 0.6667, 0.1667, 0.2608], ["H", 0.8333, 0.5, 0.2608], ["H", 0.0, 0.8333, 0.2608], ["H", 1.0, 0.3333, 0.2608], ["O", 0.5548, 0.1936, 0.6965], ["Hf", 0.356, 0.4968, 0.6738], ["Hf", 0.7153, 0.0023, 0.8888], ["Hf", 0.3603, 0.652, 0.872], ["Hf", 0.8073, 0.8752, 0.7429], ["O", 0.9988, 0.4791, 0.6441], ["O", 0.1288, 0.2346, 0.7965], ["O", 0.3279, 0.0007, 0.9103], ["O", 0.889, 0.1867, 0.9035], ["O", 0.3666, 0.7794, 0.7099], ["O", 0.1422, 0.9507, 0.6907], ["Hf", 0.6792, 0.6767, 0.6734], ["O", 0.9496, 0.4586, 0.9071], ["O", 0.584, 0.7686, 0.9649], ["Hf", 0.445, 0.7056, 0.7847], ["B", 0.2515, 0.0392, 0.8406], ["Hf", 0.2624, 0.2704, 0.8821], ["O", 0.3898, 0.1716, 0.7919], ["O", 0.5382, 0.8982, 0.8104], ["Hf", 0.6984, 0.0559, 0.7825], ["O", 0.4004, 0.5102, 0.7916], ["O", 0.1315, 0.5379, 0.8548], ["O", 0.2464, 0.2287, 0.7442], ["N", 0.1299, 0.0185, 0.826], ["N", 0.4961, 0.8722, 0.8662], ["Hf", 0.8385, 0.0136, 0.6724], ["O", 0.8386, 0.674, 0.6454], ["O", 0.0464, 0.7695, 0.9103], ["O", 0.0631, 0.4488, 0.8079], ["O", 0.8067, 0.7086, 0.7539], ["N", 0.6192, 0.1446, 0.9066], ["Hf", 0.1918, 0.0937, 0.7814], ["N", 0.5118, 0.6724, 0.6954], ["Hf", 0.4631, 0.0517, 0.876], ["N", 0.3533, 0.1929, 0.9577], ["N", 0.0207, 0.6883, 0.6989], ["O", 0.2826, 0.7353, 0.7733], ["O", 0.7322, 0.8721, 0.9134], ["O", 0.3391, 0.6526, 0.6454], ["O", 0.0522, 0.651, 0.8209], ["Hf", 0.6456, 0.6923, 0.9363], ["O", 0.156, 0.8235, 0.9601], ["Hf", 0.5375, 0.3361, 0.6755], ["B", 0.737, 0.2255, 0.8313], ["Hf", 0.0513, 0.2208, 0.7397], ["N", 0.3527, 0.3261, 0.6974], ["O", 0.1159, 0.0982, 0.9045], ["N", 0.8632, 0.1811, 0.9587], ["O", 0.7598, 0.3906, 0.7487], ["Hf", 0.3068, 0.5105, 0.9357], ["O", 0.7895, 0.6756, 0.9582], ["O", 0.5719, 0.1034, 0.7531], ["Hf", 0.8119, 0.3004, 0.9352], ["Hf", 0.9196, 0.3838, 0.7726], ["O", 0.7119, 0.8462, 0.6463], ["O", 0.4921, 0.3367, 0.7408], ["O", 0.0177, 0.0304, 0.6472], ["Hf", 0.5675, 0.2602, 0.7712], ["O", 0.4798, 0.9769, 0.9639], ["O", 0.156, 0.9014, 0.7734], ["O", 0.9961, 0.0239, 0.7539], ["O", 0.3357, 0.1484, 0.8601], ["Hf", 0.0956, 0.6447, 0.9325], ["Hf", 0.1791, 0.1327, 0.6753], ["B", 0.4381, 0.7027, 0.716], ["Hf", 0.7107, 0.1941, 0.7164], ["O", 0.1093, 0.4216, 0.7513], ["N", 0.1686, 0.8038, 0.6535], ["O", 0.8669, 0.1779, 0.6468], ["O", 0.1833, 0.3432, 0.6479], ["O", 0.4667, 0.6227, 0.9057], ["N", 0.518, 0.51, 0.6497], ["Hf", 0.9844, 0.0811, 0.8306], ["Hf", 0.1367, 0.9496, 0.9292], ["O", 0.8492, 0.3078, 0.8489], ["O", 0.7118, 0.0339, 0.6995], ["O", 0.8421, 0.0318, 0.8006], ["O", 0.3866, 0.6296, 0.7415], ["O", 0.1617, 0.3613, 0.9063], ["O", 0.337, 0.6532, 0.8242], ["Hf", 0.4837, 0.1184, 0.9412], ["O", 0.6334, 0.8569, 0.7619], ["O", 0.3473, 0.4581, 0.8571], ["N", 0.7338, 0.2582, 0.8007], ["N", 0.7162, 0.5238, 0.6948], ["B", 0.0793, 0.5487, 0.8282], ["N", 0.6292, 0.097, 0.8446], ["Hf", 0.208, 0.8159, 0.8026], ["O", 0.0234, 0.0119, 0.958], ["B", 0.3687, 0.3035, 0.728], ["O", 0.4929, 0.9678, 0.6463], ["O", 0.1661, 0.3302, 0.9604], ["O", 0.9607, 0.4906, 0.9602], ["B", 0.4069, 0.3304, 0.9446], ["O", 0.2395, 0.6359, 0.9059], ["Hf", 0.8766, 0.5387, 0.6665], ["Hf", 0.1843, 0.6141, 0.7337], ["O", 0.2606, 0.6252, 0.9609], ["O", 0.6576, 0.295, 0.9596], ["O", 0.835, 0.9942, 0.8593], ["Hf", 0.9989, 0.3593, 0.8777], ["O", 0.096, 0.261, 0.853], ["N", 0.8542, 0.1919, 0.7521], ["O", 0.8721, 0.3658, 0.6951], ["O", 0.01, 0.5845, 0.7549], ["B", 0.5538, 0.9493, 0.8387], ["Hf", 0.0195, 0.3459, 0.6721], ["Hf", 0.0207, 0.1731, 0.9366], ["O", 0.6915, 0.3678, 0.6461], ["B", 0.1048, 0.8163, 0.6813], ["O", 0.1821, 0.5032, 0.6955], ["Hf", 0.3499, 0.8128, 0.6666], ["Hf", 0.2432, 0.4275, 0.8186], ["N", 0.4637, 0.4723, 0.9564], ["Hf", 0.8563, 0.5936, 0.7303], ["O", 0.3966, 0.3287, 0.9138], ["O", 0.8162, 0.8506, 0.7003], ["O", 0.3491, 0.1885, 0.6485], ["O", 0.3052, 0.9478, 0.8374], ["N", 0.0226, 0.1774, 0.6962]]}, "definitions": "The barrier for holes is the channel's valence edge less the insulator's, and that for electrons is the insulator's conduction edge less the channel's. By our own rule, the glass's valence edge passes over one filled level for every 20 anions, which in oxides usually puts it 0.2 to 0.7 eV under the highest, and with nitrogen can put it further. Its conduction edge passes over up to as many empty levels that are spread over fewer than ten atoms.", "run_times": ["r²SCAN and HSE06 on the channel's crystal (4 atoms): 11 s on 16 vCPUs (Intel Xeon).", "melt, quench and vibrations of the glass with PET-MAD, 6 runs (109 atoms): 2,506 to 2,654 s each on 4 vCPUs (AMD EPYC).", "r²SCAN relaxation of the glass in the DFT code, 6 runs (109 atoms): 386 to 775 s each on 16 vCPUs (Intel Xeon).", "levels of the glass in the DFT code, once with HSE06 and twice with dielectric-dependent PBE0, 6 runs (109 atoms): 674 to 2,979 s each on 16 vCPUs (Intel Xeon).", "melt and quench of the insulator on the channel with PET-MAD, 10 runs (288 atoms): 942 to 2,971 s each on 16 vCPUs (AMD EPYC, Intel Xeon).", "r²SCAN relaxation of the stack in the DFT code, 10 runs (378 atoms): 438 to 1,867 s each on 16 vCPUs (AMD EPYC, Intel Xeon)."]}